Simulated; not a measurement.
{"formula": "Ti4Pd4Zn", "space_group": "I4/mmm", "property": "Bader charges", "method": {"name": "r²SCAN, with Bader's analysis of an all-electron density by linearised augmented plane waves (LAPW), on the structure that was relaxed by PAW", "program": "The DFT code, after a first analysis in the DFT code", "known_error": "LAPW is used since a first analysis by PAW showed a very flat density between the atoms. There a small change of the density can create, remove or multiply the electrons outside the atoms, and the DFT code warns that even a small error or strain can change an atom's charge by over 1 e. We give no figure for LAPW's own error, and these values are for one functional, one volume and one k-mesh, and for its default basis. A larger basis can still change or remove a faint maximum."}, "notes": ["A Bader charge is not an oxidation state: in a salt it's usually smaller, and in an alloy it also counts how the atoms share the space.", "Our own script averages the atoms' charges, and gives any maximum of the density on a bond between two like atoms of a non-metal or metalloid to those atoms.", "Electrons between the atoms, as in an electride, count as an atom's unless the density has a maximum there."], "values": {"mean_charges_e": {"Ti": 1.04, "Pd": -1.02, "Zn": 0.13}, "mean_basin_volumes_Å3": {"Ti": 11.7, "Pd": 19.1, "Zn": 13.2}, "electrons_outside_the_atoms_per_formula_unit": 0.21}, "structure": {"cell": {"a": 8.466, "c": 3.833}, "sites": [["Ti", "8i", 0.329, 0, 0], ["Pd", "8h", 0.3334, 0.3334, 0], ["Zn", "2a", 0, 0, 0]], "relaxed_in": "r²SCAN", "starting_structure": "a calculated one from the Alexandria database"}, "ground_state": {"method": "r²SCAN", "program": "dft", "energy_above_hull_meV_per_atom": 90, "magnetic_order": "none"}, "notes_on_the_results": {"notes": ["The density has maxima away from the nuclei, whose 0.21 electrons per formula unit belong to no atom.", "Those maxima are faint: on the way to a nearby nucleus the density falls by at most 0.3%. The charges of a formula unit's atoms add up to the electrons outside the atoms, and so depend on them too.", "No other run in this record confirms LAPW's figures."]}, "run_times": {"this_property": ["r²SCAN single point with Bader charges (9 atoms, 648 k-points): 52 s on 4 vCPUs (Intel Xeon).", "r²SCAN all-electron LAPW single point with Bader charges (9 atoms, 648 k-points): 2.6 min on 4 vCPUs (Intel Xeon).", "Together these used 14 vCPU-minutes."]}}